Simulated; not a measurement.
{"formula": "Hf4Ni2Ga5", "space_group": "P2/m", "property": "relaxed structure and formation energy", "method": {"name": "r²SCAN", "program": "dft", "known_error": "On alloys and other crystals with few anions or none in our tests, it missed measured formation enthalpies by 0.05 eV per atom and volumes by 1.5% on average. Its competing phases and elements may have used any of our builds. Put on one zero, their energies agreed within 0.13 meV per atom in nine of ten, but about one magnetic run in fifty ended in another state."}, "notes": ["The values with spin–orbit coupling rest on a further run, with no atom moved. All the others leave it out.", "The hull is built from a list of measured and predicted phases of these elements, in the same method. Most of those were relaxed by a learned potential and then loosely by DFT, which in a few left the potential's cell as it was.", "In our tests the cohesive energies of 22 transition metals missed by 0.4 eV per atom on average, and a compound carries its elements' errors in proportion.", "The states at the Fermi level are averaged over about 0.1 eV.", "A label such as Hf1 counts that element's sites, in the structure's order.", "The formation energy is relative to hcp Hf, ferromagnetic fcc Ni and α-Ga.", "Our list of phases has no other structure of this formula, so none was compared."], "values": {"formation_energy_eV_per_atom": -0.513, "energy_above_hull_meV_per_atom": 108, "cohesive_energy_eV_per_atom": 4.96, "band_gap_eV": 0.0, "states_at_fermi_level_per_eV_per_atom": 0.43, "unenhanced_sommerfeld_coefficient_mJ_per_K2_per_mol_of_atoms": 1.02, "density_g_per_cm3": 10.61, "volume_Å3_per_atom": 16.8, "magnetic_order": "none", "formation_energy_with_spin_orbit_eV_per_atom": -0.515, "band_gap_with_spin_orbit_eV": 0.0, "states_at_fermi_level_with_spin_orbit_per_eV_per_atom": 0.43, "dimensions_of_bonding": 3, "is_polar": false, "nearest_neighbours_Å": {"Ni–Ni": 2.46, "Ni–Ga": 2.52, "Hf–Ni": 2.6, "Ga–Ga": 2.64}, "neighbours": {"Hf1": "4 Ni (2 at 2.63 and 2 at 2.69 Å), 6 Ga (2 at 2.92 and 4 at 2.93 Å) and 6 Hf at 3.22 to 3.71 Å", "Hf2": "2 Ni at 2.60 Å, 8 Ga at 2.86 to 2.96 Å and 3 Hf (2 at 3.22 and 1 at 3.39 Å)", "Ni": "1 Ni at 2.46 Å, 2 Ga at 2.52 and 2.55 Å and 6 Hf (2 at 2.60, 2 at 2.63 and 2 at 2.69 Å)", "Ga1": "6 Ga (2 at 2.64, 2 at 2.67 and 2 at 3.22 Å) and 4 Hf at 2.88 Å", "Ga2": "1 Ni at 2.55 Å, 5 Ga (2 at 2.67 to 2.80 and 3 at 3.22 to 3.30 Å) and 6 Hf (2 at 2.92, 2 at 2.93 and 2 at 2.96 Å)", "Ga3": "1 Ni at 2.52 Å, 4 Ga (1 at 2.64, 1 at 2.80 and 2 at 3.22 Å) and 6 Hf (2 at 2.86, 2 at 2.92 and 2 at 2.93 Å)"}, "lowest_mixture_of_other_formulas": [{"formula": "HfNiGa", "space_group": "P-62m", "share_of_atoms": 0.545, "formation_energy_eV_per_atom": -0.672, "structure_is_from": "the Materials Project"}, {"formula": "Hf2Ga3", "space_group": "Fdd2", "share_of_atoms": 0.455, "formation_energy_eV_per_atom": -0.561, "structure_is_from": "the Materials Project"}], "energy_above_that_mixture_meV_per_atom": 108}, "structure": {"cell": {"a": 6.757, "b": 3.218, "c": 8.519, "beta": 94.09}, "sites": [["Hf", "2m", 0.2612, 0, 0.5586], ["Hf", "2m", 0.3239, 0, 0.132], ["Ni", "2n", 0.428, 0.5, 0.3629], ["Ga", "1b", 0, 0.5, 0], ["Ga", "2n", 0.0511, 0.5, 0.3135], ["Ga", "2n", 0.3257, 0.5, 0.8457]], "relaxed_in": "r²SCAN", "before_relaxation": {"source": "a guess, made by putting other elements into a structure that a learned potential had relaxed, and scaling its cell", "space_group": "P2/m", "cell": {"a": 7.106, "b": 3.118, "c": 8.572, "beta": 94.7}, "sites": [["Hf", "2m", 0.2988, 0, 0.5634], ["Hf", "2m", 0.3069, 0, 0.1586], ["Ni", "2n", 0.4239, 0.5, 0.3698], ["Ga", "1b", 0, 0.5, 0], ["Ga", "2n", 0.0358, 0.5, 0.3353], ["Ga", "2n", 0.3491, 0.5, 0.8615]]}}, "notes_on_the_results": {"notes": ["DFT reaches this structure both by itself and after a learned potential has taken the relaxation's first steps. No distortion of lower symmetry was looked for, except any that an order of spins or orbitals brings, so the crystal may be unstable against one.", "No lower state came from starting with parallel or opposed spins."]}, "run_times": {"relaxation_and_ground_state": ["The learned potential PET-OMat, first guess at the structure, which DFT may not use (11 atoms): 9 s on 4 vCPUs (Intel Xeon).", "r²SCAN single point, 7 runs (11 atoms): from 21 s (192 k-points, light settings) to 33 s (56 k-points, spin-polarised) on 4 vCPUs (Intel Xeon), summing to 3.0 min.", "r²SCAN single point, 9 runs: from 8 s (11 atoms, 168 k-points, spin-polarised, light settings) to 37 s (22 atoms, 100 k-points, spin-polarised, light settings) on 16 vCPUs, summing to 3.0 min.", "r²SCAN relaxation, 2 runs (11 atoms): 15 s (192 k-points, 6 steps) and 15 s (84 k-points, 7 steps) on 16 vCPUs.", "r²SCAN single point with band energies (11 atoms, 240 k-points, bands at 344 k-points): 21 s on 16 vCPUs (Intel Xeon).", "r²SCAN single point with density of states (11 atoms, 120 k-points, 960-point k-mesh for the density of states): 31 s on 16 vCPUs (Intel Xeon).", "r²SCAN+SOC single point with density of states (11 atoms, 120 k-points, 960-point k-mesh for the density of states): 57 s on 16 vCPUs (AMD EPYC).", "Together these used 98 vCPU-minutes."]}}